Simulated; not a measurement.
{"formula": "Sc2HfIr", "space_group": "Cmcm", "property": "Bader charges", "method": {"name": "r²SCAN, with Bader's analysis of the density", "program": "our DFT code", "known_error": "In our tests on over 100 crystals, our DFT code's and VASP's mean charges of an element differed by 0.01 e in the median, and by about 0.3 e at most, in perchlorates, where our DFT code's match a calculation with all the electrons."}, "notes": ["A Bader charge is not an oxidation state: in a salt it's usually smaller, and in an alloy it also counts how the atoms share the space.", "Our own script averages the atoms' charges, and gives any maximum of the density on a bond between two like atoms of a non-metal or metalloid to those atoms.", "Electrons between the atoms, as in an electride, count as an atom's unless the density has a maximum there.", "The values leave out spin–orbit coupling."], "values": {"mean_charges_e": {"Sc": 1.38, "Hf": 0.12, "Ir": -2.89}, "mean_basin_volumes_Å3": {"Sc": 12.7, "Hf": 26.1, "Ir": 32.4}}, "structure": {"cell": {"a": 3.44, "b": 11.072, "c": 8.804}, "sites": [["Sc", "8f", 0, 0.1356, 0.0644], ["Hf", "4c", 0, 0.4375, 0.25], ["Ir", "4c", 0, 0.7556, 0.25]], "relaxed_in": "r²SCAN", "starting_structure": "a calculated one from the Alexandria database"}, "ground_state": {"method": "r²SCAN", "program": "our DFT code", "energy_above_hull_meV_per_atom": 109, "magnetic_order": "none"}, "run_times": {"this_property": ["Our DFT code, r²SCAN single point with Bader charges (8 atoms, 576 k-points): 69 s on 4 vCPUs (Intel Xeon)."]}}